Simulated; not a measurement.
{"formula": "Ta3Ru4Zn", "space_group": "P4/mmm", "property": "Mössbauer parameters", "of": {"nucleus": "99Ru"}, "method": {"name": "r²SCAN", "program": "dft", "known_error": "In our tests its isomer shifts missed 11 measured ones by 0.06 mm/s on average, of a range of 1.9."}, "notes": ["The parameters are for atoms at rest. Velocities are for the γ ray of 89.4 keV. The coupling is eQVzz, for the excited level's tabulated quadrupole moment Q of +231 mb (Stone, IAEA, INDC(NDS)-0833, 2021).", "The isomer shift is against Ru metal, from the density at the nucleus by a straight line that is fitted to the measured shifts of 11 sites. Four of those are complex ions, which we calculated in salts of our own choice. We haven't compared this nucleus's calculated couplings with measured ones.", "Spin–orbit coupling is left out, which can move the gradients at and beside Ta. In our tests it moved some heavy elements' by next to nothing, and Bi's in Bi₂Se₃ by over half."], "structure": {"cell": {"a": 4.406, "c": 6.211}, "sites": [["Ta", "1a", 0, 0, 0], ["Ta", "1b", 0, 0, 0.5], ["Ta", "1c", 0.5, 0.5, 0], ["Ru", "4i", 0, 0.5, 0.2515], ["Zn", "1d", 0.5, 0.5, 0.5]], "relaxed_in": "r²SCAN", "starting_structure": "a guess, made by putting other elements into another crystal's structure, and relaxing or resizing it with learned potentials"}, "values": {"sites": {"Ru": {"isomer_shift_mm_per_s": -0.16, "quadrupole_coupling_mm_per_s": 0.09, "Vzz_1e21_V_per_m2": 1.21, "asymmetry": 0.37, "Vzz_axis": "at right angles to c"}}}, "ground_state": {"method": "r²SCAN", "program": "dft", "energy_above_hull_meV_per_atom": 0, "magnetic_order": "none"}, "notes_on_the_results": {"notes": ["By Löwdin's projections, Ru's d orbitals hold 7.43 electrons, and dxy + dx²−y² − (dxz + dyz)/2 − dz² is +0.07, with z along the axis of Vzz. These counts move charge from anions to cations, so they compare only between sites with like neighbours, and to about 0.03 electron. A positive imbalance makes Vzz more positive, but uneven p orbitals, which aren't counted, often outweigh it."]}, "run_times": {"this_property": ["r²SCAN single point with electric field gradients (8 atoms, 3,042 k-points): 17 s on 16 vCPUs (AMD EPYC).", "r²SCAN single point with electric field gradients (8 atoms, 1,536 k-points): 29 s on 4 vCPUs (AMD EPYC).", "r²SCAN single point (8 atoms, 720 k-points): 22 s on 4 vCPUs (Intel Xeon).", "Together these used 7.9 vCPU-minutes."]}}